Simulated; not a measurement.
{"formula": "Rb2SnSb", "space_group": "Pbcm", "property": "relaxed structure and formation energy", "method": {"name": "r²SCAN+rVV10", "program": "dft"}, "notes": ["A learned potential took the relaxation's first steps, and DFT finished it. No distortion of lower symmetry was looked for, except any that an order of spins or orbitals brings, so the crystal may be unstable against one.", "The values with spin–orbit coupling rest on a further run, with no atom moved. All the others leave it out.", "The hull is built from a list of measured and predicted phases of these elements, in the same method. Most of those were relaxed by a learned potential and then loosely by DFT, which in a few left the potential's cell as it was.", "A label such as Rb1 counts that element's sites, in the structure's order.", "The formation energy is relative to bcc Rb, grey Sn and rhombohedral Sb."], "caution": "Some of these results are doubtful; see the notes after them.", "structure": {"cell": {"a": 6.976, "b": 13.601, "c": 6.477}, "sites": [["Rb", "4d", 0.109, 0.1603, 0.25], ["Rb", "4d", 0.3315, 0.4864, 0.25], ["Sn", "4c", 0.5933, 0.25, 0], ["Sb", "4d", 0.1717, 0.8858, 0.25]], "relaxed_in": "r²SCAN+rVV10", "before_relaxation": {"source": "a calculated one, made by putting other elements into a structure from the Materials Project or the Crystallography Open Database and relaxing it with the learned potential PET-OMat", "space_group": "Pbcm", "cell": {"a": 7.093, "b": 13.905, "c": 6.598}, "sites": [["Rb", "4d", 0.1036, 0.1598, 0.25], ["Rb", "4d", 0.3294, 0.4866, 0.25], ["Sn", "4c", 0.5885, 0.25, 0], ["Sb", "4d", 0.1756, 0.8833, 0.25]]}}, "values": {"formation_energy_eV_per_atom": -0.514, "energy_above_hull_meV_per_atom": 0, "cohesive_energy_eV_per_atom": 2.49, "band_gap_eV": 0.0, "states_at_fermi_level_per_eV_per_atom": 0.12, "unenhanced_sommerfeld_coefficient_mJ_per_K2_per_mol_of_atoms": 0.29, "density_g_per_cm3": 4.45, "volume_Å3_per_atom": 38.41, "magnetic_order": "none", "formation_energy_with_spin_orbit_eV_per_atom": -0.515, "band_gap_with_spin_orbit_eV": 0.0, "states_at_fermi_level_with_spin_orbit_per_eV_per_atom": 0.12, "dimensions_of_bonding": 3, "is_polar": false, "nearest_neighbours_Å": {"Sn–Sb": 2.95, "Rb–Sb": 3.64}, "neighbours": {"Rb1": "4 Sb (1 at 3.64, 1 at 3.76 and 2 at 3.84 Å), 7 Rb at 3.88 to 4.70 Å and 4 Sn (2 at 3.94 and 2 at 4.13 Å)", "Rb2": "4 Sb (1 at 3.73, 1 at 3.77 and 2 at 3.84 Å), 7 Rb at 3.88 to 4.70 Å and 4 Sn (2 at 3.97 and 2 at 4.04 Å)", "Sn": "2 Sb at 2.95 Å, 2 Sn at 3.24 Å and 8 Rb at 3.94 to 4.13 Å", "Sb": "2 Sn at 2.95 Å (67° apart) and 8 Rb at 3.64 to 3.84 Å"}, "lowest_mixture_of_other_formulas": [{"formula": "Rb5SnSb3", "space_group": "P2_1/c", "share_of_atoms": 0.562, "formation_energy_eV_per_atom": -0.547, "structure_is_by_analogy": true}, {"formula": "RbSn", "space_group": "I4_1/acd", "share_of_atoms": 0.25, "formation_energy_eV_per_atom": -0.387, "structure_is_from": "the Materials Project"}, {"formula": "RbSnSb", "space_group": "P6_3mc", "share_of_atoms": 0.188, "formation_energy_eV_per_atom": -0.429, "structure_is_by_analogy": true}], "energy_above_that_mixture_meV_per_atom": -29}, "notes_on_the_results": {"notes": ["The states at the Fermi level are averaged over about 0.1 eV. Its bands overlap so little that this average may be what gives it most of them, so they and the Sommerfeld coefficient are only rough.", "Another structure of this formula, one built by analogy with a form of K₂SnBi, in space group Pmc2_1, lies 3 meV per atom below the crystal, which counts as a tie, and has nearly the same volume.", "No moments survive from a start with parallel spins.", "It has no gap, as the valence and conduction bands overlap, by at least 0.16 eV.", "With spin–orbit coupling it has no gap, as the valence and conduction bands overlap by at least 0.12 eV. Without it there is none, as they overlap by at least 0.16 eV. The two overlaps come from different k-points, so a change in them needn't all be the coupling's.", "Its bands, in r²SCAN+rVV10, touch or overlap only slightly, and that functional can close a real gap."], "on_the_method": {"known_error": "On compounds with a large volume per atom in our tests, it missed measured formation enthalpies by 0.06 eV per atom and volumes by 1.7% on average. Its competing phases and elements may have used any of our builds. Put on one zero, their energies agreed within 0.13 meV per atom in nine of ten, but about one magnetic run in fifty ended in another state."}}, "run_times": {"relaxation_and_ground_state": ["The learned potential PET-MAD, first guess at the structure, which DFT may not use (16 atoms): 8 s on 4 vCPUs (AMD EPYC).", "r²SCAN+rVV10 single point (16 atoms, 18 k-points, spin-polarised): 37 s on 4 vCPUs (Intel Xeon).", "r²SCAN+rVV10 single point, 2 runs (16 atoms, 60 k-points, light settings): 5 s and 7 s (spin-polarised) on 16 vCPUs.", "r²SCAN+rVV10 relaxation, 2 runs (16 atoms): 10 s (144 k-points, 2 steps) and 12 s (64 k-points, 6 steps) on 16 vCPUs (AMD EPYC).", "r²SCAN+rVV10 single point with band energies, 2 runs (16 atoms, 72 k-points): 14 s (bands at 44 k-points) and 24 s (bands at 99 k-points) on 16 vCPUs (Intel Xeon).", "r²SCAN+rVV10 single point with density of states (16 atoms, 54 k-points, 432-point k-mesh for the density of states): 12 s on 16 vCPUs (AMD EPYC).", "r²SCAN+rVV10+SOC single point with density of states (16 atoms, 54 k-points, 432-point k-mesh for the density of states): 63 s on 16 vCPUs (Intel Xeon).", "r²SCAN+rVV10+SOC single point with band energies (16 atoms, 54 k-points, bands at 13 k-points): 40 s on 16 vCPUs (Intel Xeon).", "Together these used 53 vCPU-minutes."]}}